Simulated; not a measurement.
{"conductor": "CoSi (B20)", "space_group": "P2_13 (198)", "shape": "a free-standing (100) film with both faces ending in Co and Si that, as cut, lies 1.32 Å above the next layer, of Co and Si", "atoms_in_the_bare_cut's_repeat": "Co16Si16", "nominal_thickness_nm_at_r²SCAN's_lattice": 1.75, "series": ["The (100) films of CoSi (B20) with both faces ending in Co and Si that, as cut, lies 1.32 Å above the next layer, of Co and Si", "Conductors' bare films of about 1.8 nm in thickness"], "about": "The ballistic conductance counts the channels that are open along the current, with the atoms at rest. It's the most that this perfect periodic structure could pass, with ideal contacts, and isn't a resistivity: a real line conducts far less once it's longer than a mean free path, and roughness can scatter its surface's states most.", "method": "Plane-wave PAW DFT in VASP, in r²SCAN, PBEsol and RPBE, at 450 eV, with the datasets Si and Co, about 15 Å of vacuum and no dipole correction. The structure is r²SCAN's, and in PBEsol and RPBE it's scaled evenly to that method's own bulk volume, without being relaxed again. The self-consistent run, which gives the work function, has a Gaussian smearing of 0.06 eV, and k-points that span 60 Å or more. In its fixed potential we took the bands and their slopes at 196 k-points in r²SCAN. Our own script then continued each level linearly across its cell of that mesh, found the chemical potential at 300 K, and averaged the number of open channels over the electrons' energies. The bulk's values are calculated likewise, along the same direction. The nominal thickness is that of a layer that holds the conductor's atoms at the bulk's mean volume for an atom. The excess energy is at 0 K, over as much of the bulk crystal as its atoms make. 1 fΩ m² is 10⁻¹⁵ Ω m², and one quantum is 77.5 µS.", "structure_found_by": "It's a flat cut through the crystal. It keeps r²SCAN's bulk lattice along its plane, in the shortest repeat. PBEsol relaxed all its atoms, both as cut and from a shaken start with no symmetry. The shaken one ended no lower, to within 9 meV, so r²SCAN then relaxed the other. Longer repeats and other packings weren't searched, so it needn't be the lowest form, and a real film might reconstruct or break up. r²SCAN's relaxation has 0.1 eV of smearing, and k-points that span 40 Å or more. With those it also tried a start with parallel moments and one with mixed signs. The cell is 0.348 eV lower with moments, so it was relaxed again with them, and the other methods start from those. Each method's final run also started from larger moments, whose state is taken, with no further relaxation, if it's over 3 meV lower. Another magnetic order may be lower still.", "tests": "Our sums gave free electrons' exact conductance within 1% in one, two and three dimensions, but they can miscount at a node or a small gap, usually upwards, unless the mesh there is very fine. Several metals' bulk conductances are within about 1% of those that a second code, our DFT code, gave by another method, and CoSi's and CuAl2's within 3%. A finer mesh moved most tested bulks' by at most about 1%. In seven films, of Cu, Ru, Mo, NiAl, MoP, CoSi and NbAs, a cutoff of 600 eV, 5 Å more vacuum, denser k-points or a finer mesh for the bands moved r²SCAN's conductance by at most 1.1%, its excess energy by 0.4% and its work function by 0.03 eV (0.7%). ", "lab_check": "The conductance hasn't been checked against measurements. The work functions missed our check, on 24 clean faces of ten elements, in films of 1.5 nm or more, against Derry, Kern and Worth's recommended values (as arXiv:1902.07811 quotes them). On average r²SCAN's were 0.28 eV (5.9%) off, PBEsol's 0.20 eV (4.2%) and RPBE's 0.41 eV (8.7%), mostly too low, where our mark was 5%. Their changes between faces were 38 to 43% off, against a mark of 35%, though about 89% had the right sign.", "doubts": ["Some of these results are doubtful; see the notes after them."], "results": {"r²SCAN": {"ballistic_conductance_along": {"[010]": {"in_quanta_of_2e2_over_h_per_nm_of_width": 3.69, "per_area_of_the_cross_section_per_fOhm_m2": 0.163, "the_bulk's_per_fOhm_m2": 0.0657, "over_the_bulk's": 2.48, "quanta_with_the_chemical_potential_shifted_by_eV": {"-0.2": 4.39, "-0.1": 3.22, "+0.1": 3.35, "+0.2": 3.33}, "percent_in_the_up_spin": 36, "conductivity_over_the_bulk's_if_all_states_had_one_lifetime": 2.22}, "[001]": {"in_quanta_of_2e2_over_h_per_nm_of_width": 4.2, "per_area_of_the_cross_section_per_fOhm_m2": 0.185, "the_bulk's_per_fOhm_m2": 0.0657, "over_the_bulk's": 2.82, "quanta_with_the_chemical_potential_shifted_by_eV": {"-0.2": 3.79, "-0.1": 3.07, "+0.1": 4.13, "+0.2": 3.94}, "percent_in_the_up_spin": 29, "conductivity_over_the_bulk's_if_all_states_had_one_lifetime": 2.49}}, "density_of_states_at_the_chemical_potential_per_eV_and_atom_of_the_conductor": 0.368, "the_bulk's_density_of_states": 0.141, "work_function_eV": 4.8, "excess_energy_eV_per_atom": 0.195, "excess_energy_per_nominal_surface_J_m2": 2.6, "moments_in_the_atoms'_spheres_muB": {"least": -0.1, "most": 1.28, "sum": 5.36}}, "PBEsol": {"lengths_scaled_by": 1.0007, "ballistic_conductance_along": {"[010]": {"in_quanta_of_2e2_over_h_per_nm_of_width": 4.53, "per_area_of_the_cross_section_per_fOhm_m2": 0.2, "the_bulk's_per_fOhm_m2": 0.0757, "over_the_bulk's": 2.64, "quanta_with_the_chemical_potential_shifted_by_eV": {"-0.2": 5.19, "-0.1": 5.68, "+0.1": 4.96, "+0.2": 6.2}, "percent_in_the_up_spin": 49, "conductivity_over_the_bulk's_if_all_states_had_one_lifetime": 2.29}, "[001]": {"in_quanta_of_2e2_over_h_per_nm_of_width": 4.62, "per_area_of_the_cross_section_per_fOhm_m2": 0.204, "the_bulk's_per_fOhm_m2": 0.0757, "over_the_bulk's": 2.7, "quanta_with_the_chemical_potential_shifted_by_eV": {"-0.2": 5.04, "-0.1": 4.83, "+0.1": 5.67, "+0.2": 6.38}, "percent_in_the_up_spin": 46, "conductivity_over_the_bulk's_if_all_states_had_one_lifetime": 2.03}}, "density_of_states_at_the_chemical_potential_per_eV_and_atom_of_the_conductor": 0.446, "the_bulk's_density_of_states": 0.159, "work_function_eV": 4.75, "excess_energy_eV_per_atom": 0.225, "excess_energy_per_nominal_surface_J_m2": 3.0, "moments_in_the_atoms'_spheres_muB": {"least": -0.05, "most": 0.18, "sum": 0.28}}, "RPBE": {"lengths_scaled_by": 1.0161, "ballistic_conductance_along": {"[010]": {"in_quanta_of_2e2_over_h_per_nm_of_width": 4.64, "per_area_of_the_cross_section_per_fOhm_m2": 0.202, "the_bulk's_per_fOhm_m2": 0.0754, "over_the_bulk's": 2.68, "quanta_with_the_chemical_potential_shifted_by_eV": {"-0.2": 6.05, "-0.1": 5.61, "+0.1": 3.79, "+0.2": 3.41}, "percent_in_the_up_spin": 72, "conductivity_over_the_bulk's_if_all_states_had_one_lifetime": 2.37}, "[001]": {"in_quanta_of_2e2_over_h_per_nm_of_width": 3.98, "per_area_of_the_cross_section_per_fOhm_m2": 0.173, "the_bulk's_per_fOhm_m2": 0.0754, "over_the_bulk's": 2.3, "quanta_with_the_chemical_potential_shifted_by_eV": {"-0.2": 5.45, "-0.1": 5.27, "+0.1": 4.17, "+0.2": 3.96}, "percent_in_the_up_spin": 70, "conductivity_over_the_bulk's_if_all_states_had_one_lifetime": 1.77}}, "density_of_states_at_the_chemical_potential_per_eV_and_atom_of_the_conductor": 0.438, "the_bulk's_density_of_states": 0.172, "work_function_eV": 4.56, "excess_energy_eV_per_atom": 0.18, "excess_energy_per_nominal_surface_J_m2": 2.32, "moments_in_the_atoms'_spheres_muB": {"least": -0.03, "most": 0.82, "sum": 2.84}}, "PBEsol+SOC": {"no_result": "It's magnetic in PBEsol, and we added spin–orbit coupling only where there are no moments."}}, "agreement_on_the_conductance_per_area": {"[010]": {"range_across_methods_as_percent_of_their_mean": 21, "it_is": "above the bulk's in every method"}, "[001]": {"range_across_methods_as_percent_of_their_mean": 16, "it_is": "above the bulk's in every method"}}, "inside_the_film": {"about": "In r²SCAN. The shares of the conductance along [010] weigh each state by its projections on the atoms' spheres, which favour d orbitals.", "layers": 32, "spacings_of_the_top_layers_in_the_bulk_and_here_A": [[0.047, 0.153], [1.277, 1.198], [0.047, -0.091]], "percent_of_the_conductance_by_layer_from_the_top": [["Si", 1.3], ["Co", 8.1], ["Co", 8.1], ["Si", 0.3], ["Si", 0.4], ["Co", 6.1], ["Co", 6.0], ["Si", 0.3], ["Si", 0.3], ["Co", 6.1], ["Co", 4.9], ["Si", 0.3], ["Si", 0.2], ["Co", 3.7], ["Co", 3.8], ["Si", 0.2], ["Si", 0.2], ["Co", 3.8], ["Co", 3.7], ["Si", 0.2], ["Si", 0.3], ["Co", 4.9], ["Co", 6.1], ["Si", 0.3], ["Si", 0.3], ["Co", 6.0], ["Co", 6.1], ["Si", 0.4], ["Si", 0.3], ["Co", 8.1], ["Co", 8.1], ["Si", 1.3]]}, "structure_in_r²SCAN": {"repeat_A": [[4.3833, 0.0, 0.0], [0.0, 4.3833, 0.0]], "currents'_directions": {"[010]": [1.0, 0.0, 0.0], "[001]": [0.0, 1.0, 0.0]}, "atoms_A": [["Si", 3.505, 3.788, 7.468], ["Co", 2.949, 1.605, 7.621], ["Co", 0.649, 4.985, 8.82], ["Si", 1.439, 2.849, 8.729], ["Si", 2.87, 5.048, 9.671], ["Co", 3.783, 2.817, 9.782], ["Co", 1.561, 3.723, 10.984], ["Si", 0.705, 1.48, 11.037], ["Si", 3.702, 3.701, 11.879], ["Co", 2.822, 1.559, 11.922], ["Co", 0.646, 5.021, 13.197], ["Si", 1.509, 2.876, 13.254], ["Si", 2.884, 5.066, 14.068], ["Co", 3.748, 2.83, 14.114], ["Co", 1.554, 3.746, 15.393], ["Si", 0.685, 1.506, 15.44], ["Si", 3.699, 3.698, 16.26], ["Co", 2.829, 1.554, 16.307], ["Co", 0.636, 5.021, 17.586], ["Si", 1.5, 2.875, 17.632], ["Si", 2.874, 5.068, 18.446], ["Co", 3.738, 2.829, 18.503], ["Co", 1.561, 3.75, 19.778], ["Si", 0.681, 1.51, 19.821], ["Si", 3.678, 3.672, 20.663], ["Co", 2.822, 1.531, 20.716], ["Co", 0.6, 5.008, 21.918], ["Si", 1.513, 2.856, 22.029], ["Si", 2.944, 5.041, 22.971], ["Co", 3.735, 2.794, 22.88], ["Co", 1.435, 3.796, 24.079], ["Si", 0.879, 1.596, 24.232]], "their_moments_muB": [-0.01, 1.28, 0.59, -0.03, -0.01, 0.4, 0.5, -0.01, -0.01, 0.12, -0.08, 0.0, 0.0, -0.1, 0.03, 0.0, 0.0, 0.03, -0.1, 0.0, 0.0, -0.08, 0.12, -0.01, -0.01, 0.5, 0.4, -0.01, -0.03, 0.59, 1.28, -0.01]}, "notes_on_the_results": {"doubts": ["It has moments in r²SCAN, unlike the bulk in these runs. r²SCAN tends to overestimate a metal's moments, so they may be too large or spurious.", "The methods differ by over half on the largest moment, which is part of their spread."]}, "run_times": ["r²SCAN relaxation of a bulk crystal, in VASP, 2 runs (8 atoms): 38 to 70 s each on 16 vCPUs (AMD EPYC).", "r²SCAN bands of a bulk crystal, in VASP (8 atoms): 986 s on 32 vCPUs (Intel Xeon).", "PBEsol relaxation of a bulk crystal, in VASP, 2 runs (8 atoms): 15 to 37 s each on 16 vCPUs (AMD EPYC).", "PBEsol bands of a bulk crystal, in VASP (8 atoms): 560 s on 32 vCPUs (AMD EPYC).", "RPBE relaxation of a bulk crystal, in VASP, 2 runs (8 atoms): 25 to 71 s each on 16 vCPUs (AMD EPYC).", "RPBE bands of a bulk crystal, in VASP (8 atoms): 476 s on 32 vCPUs (Intel Xeon).", "PBEsol bands with spin–orbit coupling of a bulk crystal, in VASP (8 atoms): 2,521 s on 32 vCPUs (AMD EPYC).", "PBEsol relaxation of a film, in VASP, 2 runs (32 atoms): 453 to 2,742 s each on 32 vCPUs (Intel Xeon).", "r²SCAN relaxation of a film, in VASP, 2 runs (32 atoms): 1,428 to 3,029 s each on 32 vCPUs (AMD EPYC).", "r²SCAN single point of a film, in VASP, 3 runs (32 atoms): 2,928 to 5,503 s each on 32 vCPUs (AMD EPYC, Intel Xeon).", "r²SCAN relaxation of a film, in VASP, which ended unfinished (32 atoms): 5,958 s on 32 vCPUs (AMD EPYC).", "r²SCAN bands of a film, in VASP (32 atoms): 8,602 s on 32 vCPUs (AMD EPYC).", "r²SCAN single point of a bulk crystal, in VASP (8 atoms): 175 s on 16 vCPUs (AMD EPYC).", "PBEsol bands of a film, in VASP (32 atoms): 4,551 s on 32 vCPUs (AMD EPYC).", "PBEsol single point of a film, in VASP (32 atoms): 1,369 s on 32 vCPUs (Intel Xeon).", "PBEsol single point of a bulk crystal, in VASP (8 atoms): 135 s on 16 vCPUs (Intel Xeon).", "RPBE bands of a film, in VASP (32 atoms): 5,629 s on 32 vCPUs (AMD EPYC).", "RPBE single point of a film, in VASP (32 atoms): 2,002 s on 32 vCPUs (AMD EPYC).", "RPBE single point of a bulk crystal, in VASP (8 atoms): 84 s on 16 vCPUs (AMD EPYC)."]}